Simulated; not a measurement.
{"subject": "Diffusion of one Cu adatom on Ir(111) with a quarter monolayer of I", "series": ["Adatoms on Ir(111) with a quarter monolayer of I, in which the adatom changes", "Cu adatoms on Ir(111), with a quarter monolayer of an adsorbate, in which the adsorbate changes"], "substrate": "The cell has Ir₆₄I₄ and one adatom, in 10.84 × 10.84 Å at 60°, and is 24.1 Å high. It was cut from the fcc crystal (a = 3.834 Å in r²SCAN+rVV10), with close-packed rows along x, and its lowest 32 atoms are held. The added element's arrangement is a chosen model, p(2×2) and begun in the fcc hollows, and wasn't compared with others, such as mixed, clustered or misfitted ones. The clean slab was relaxed in each semilocal method, also from one random shake, which found nothing lower by over 0.02 eV. No other reconstruction was tried, whatever the real face does.", "method": {"r²SCAN+rVV10": "Plane-wave PAW in the DFT code, with a cutoff of 570 eV (the middle of a smooth one), 3 × 3 k-points centred on Γ, Gaussian smearing of 0.15 eV extrapolated to zero, and a dipole correction. Sites and saddles were run without spin, unless a test of each found a lower magnetic state. Each site and saddle is converged to 0.03 eV/Å on DFT's own forces, and each saddle's DFT curvature along its path is negative or nearly zero, unless a doubt says otherwise. Forces had an SCF tolerance of 1e-6 eV an atom, which is looser than the default. Each energy had the default, and the program's search for lower electronic states. In a magnetic slab that search keeps the order of the slab's moments.", "PBEsol": "Converged in the same way at its own lattice constant (-0.1%), with a cutoff of 420 eV. Its points began at r²SCAN+rVV10's, and it had no search of its own for other sites or paths.", "RPBE": "Converged in the same way at its own lattice constant (+1.4%), with a cutoff of 420 eV. r²SCAN+rVV10's points didn't give its barriers, so it had a search of its own, from those paths.", "search": "The learned potential PET-MAD-S v1.6.0, corrected to this case's 251 r²SCAN+rVV10 points, proposed the structures. From 10 unlike places it found 36 sites and traced 72 paths between sites. Exchange with the surface's atoms isn't covered. Every energy here is DFT's, but which sites a saddle joins, and the stability of each point in other directions, rest on that corrected potential.", "left_out": "The energies have no zero-point or thermal part, and no spin–orbit coupling. The cell is neutral, and the surface has no defects but those named."}, "known_errors": ["No measurement on a strained, capped, alloyed or partly covered metal was compared. Against 87 measured barriers on flat faces, mostly of metals, r²SCAN+rVV10's median error is 26% (0.08 eV), more often too high than too low, which misses our mark of 20%. Between cases that share an adatom or a substrate and differ by over 0.1 eV, it has the right order in 169 of 186 pairs, with a mean error of 47% of the mean difference. The measurements have errors too, and those of different laboratories sometimes differ severalfold. On the 67 that all three have, the median errors are 25% in r²SCAN+rVV10, 26% in PBEsol and 19% in RPBE.", "Against 26 measured adsorption energies of metal atoms, nearly all on metals, r²SCAN+rVV10's median error is 26% (0.53 eV; always guessing the measured median gives 15%), and it binds too strongly in 21. That misses our mark of 10%.", "A harder search from other starts, begun on another potential, was made for 24 random cases of this sort. It changed none of 31 barriers by over 0.03 eV, and 2 more had a value in only one of the searches. Rearranged structures are only met by chance, and it met one over 0.1 eV below the usual search's lowest in 1 of those cases. In one its lowest site was 1.6 eV (20%) higher.", "In 15 random cases on flat metals, two more layers with a finer k-mesh and more vacuum changed barriers by a mean of 0.01 eV (2% of their mean size) and at most 0.03 eV, and adsorption energies by a mean of 0.04 eV (1% or less of their mean size) and at most 0.14 eV. In 1 case the larger cell gave no barrier. In one more the two cells' lowest sites were unlike structures, 2.8 eV apart.", "In 11 random cases on flat metals, a wider cell changed barriers by a mean of 0.01 eV (3% of their mean size) and at most 0.07 eV, and adsorption energies by a mean of 0.04 eV (1% of their mean size) and at most 0.11 eV. In one more the two cells' lowest sites were unlike structures, 1.1 eV apart."], "meanings": "An adsorption energy is from the clean slab and the free atom, and is negative where the atom binds. A barrier for hopping is the highest saddle on the lowest route that was found from the adatom's lowest site to a copy of it, less that site's energy. A structure counts as rearranged, and not as a site, if an atom of the slab has left its place, or if the adatom lies over 2 Å below where it would touch the slab from above (by covalent radii). The capping I isn't counted in that height, so a site may lie between the caps or under them. At a site the I may have moved to the next hollow, but not off the slab.", "doubts": ["Some of these results are doubtful; see the notes after them."], "energies_eV": {"barrier for hopping, in the easiest direction": {"RPBE": 0.207}, "adsorption energy": {"r²SCAN+rVV10": -3.76, "PBEsol": -3.595, "RPBE": -2.799}}, "not_found": ["The barrier for hopping in the easiest direction isn't given in r²SCAN+rVV10, as an earlier round of the search had converged a lower route, and which is right wasn't settled.", "The barrier for hopping in the easiest direction isn't given in PBEsol, as an earlier round of the search had converged a lower route, and which is right wasn't settled."], "agreement_between_methods": ["The adsorption energy spans 0.961 eV among these 3 methods, or 28% of their mean size.", "They agree on the sign of each energy that more than one of them gives."], "sites_and_saddles_in_r²SCAN+rVV10": {"lowest site": {"nearest_neighbours_A": "1 Ir at 2.55, 2 Ir at 2.57, 2 I at 2.59", "height_over_the_clean_slab's_outermost_atom_A": -0.25, "most_displaced_atom_of_the_slab": "I, by 1.23 Å, with its neighbours 1 Cu at 2.59, 1 Ir at 2.73 Å", "adatom's_Bader_charge_e": 0.36, "adatom's_Hirshfeld_moment_muB": 0.0, "change_in_the_work_function_eV": 0.37, "atoms_around_the_adatom_A": "Cu 0.00 0.00 0.00; Ir 0.00 1.52 -2.05; Ir -1.36 -0.87 -2.00; Ir 1.36 -0.87 -2.00; I 2.28 0.99 0.72; I -2.28 0.99 0.72; Ir -2.72 1.48 -1.93; Ir 2.72 1.48 -1.93; Ir 0.00 -3.16 -1.96"}, "saddle of the hop, whose barrier isn't given": {"nearest_neighbours_A": "2 Ir at 2.48, 1 I at 2.56, 1 Ir at 2.89, 1 I at 2.95", "height_over_the_clean_slab's_outermost_atom_A": -0.23, "most_displaced_atom_of_the_slab": "I, by 1.81 Å, with its neighbours 1 Cu at 2.56, 1 Ir at 2.88, 1 Ir at 2.91 Å", "adatom's_Bader_charge_e": 0.37, "adatom's_Hirshfeld_moment_muB": 0.0, "change_in_the_work_function_eV": 0.0, "adatom's_rough_share_of_the_motion_along_the_path": 0.62, "atoms_around_the_adatom_A": "Cu 0.00 0.00 0.00; Ir 1.37 0.12 -2.06; Ir -1.41 0.13 -2.04; I 1.34 2.11 0.54; Ir -0.03 -2.15 -1.94; I -2.78 0.94 0.30; Ir -0.03 2.49 -2.00; I -0.05 -3.79 0.25; Ir 2.68 -2.18 -2.04; Ir -2.76 -2.20 -2.05; Ir 2.68 2.47 -1.97"}, "other site 1": {"energy_over_the_lowest_site_eV": 0.009, "nearest_neighbours_A": "1 Ir at 2.55, 2 Ir at 2.57, 2 I at 2.58", "height_over_the_clean_slab's_outermost_atom_A": -0.25, "most_displaced_atom_of_the_slab": "I, by 1.57 Å, with its neighbours 2 Ir at 2.73, 1 Ir at 2.74 Å", "adatom's_Bader_charge_e": 0.36, "adatom's_Hirshfeld_moment_muB": 0.0, "change_in_the_work_function_eV": 0.38, "atoms_around_the_adatom_A": "Cu 0.00 0.00 0.00; Ir -0.02 1.52 -2.05; Ir 1.35 -0.87 -2.00; Ir -1.36 -0.85 -2.01; I 2.26 1.00 0.72; I -2.31 0.90 0.70; Ir 2.71 1.47 -1.92; Ir -2.74 1.49 -1.93; Ir 0.01 -3.20 -1.96"}, "other site 2": {"energy_over_the_lowest_site_eV": 0.1, "nearest_neighbours_A": "1 Ir at 2.56, 1 Ir at 2.57, 1 Ir at 2.58, 2 I at 2.58", "height_over_the_clean_slab's_outermost_atom_A": -0.23, "most_displaced_atom_of_the_slab": "I, by 1.83 Å, with its neighbours 1 Cu at 2.58, 1 Ir at 2.73 Å", "adatom's_Bader_charge_e": 0.36, "adatom's_Hirshfeld_moment_muB": 0.0, "change_in_the_work_function_eV": 0.35, "atoms_around_the_adatom_A": "Cu 0.00 0.00 0.00; Ir 0.00 -1.52 -2.06; Ir -1.35 0.87 -2.02; Ir 1.35 0.85 -2.02; I -2.25 -1.04 0.71; I 2.31 -0.92 0.69; Ir -2.71 -1.48 -1.95; Ir 2.73 -1.48 -1.94; Ir -0.02 3.20 -1.99"}}, "in_the_other_searches": {"RPBE": {"lowest site": {"nearest_neighbours_A": "1 Ir at 2.61, 2 I at 2.62, 2 Ir at 2.63", "size_of_the_adatom's_moment_muB": 0.0}, "saddle of the easiest hop": {"nearest_neighbours_A": "1 I at 2.58, 2 Ir at 2.59, 1 Ir at 2.61", "size_of_the_adatom's_moment_muB": 0.0}}}, "clean_surface": {"work_function_eV": {"r²SCAN+rVV10": 4.22, "PBEsol": 4.06, "RPBE": 4.12}, "largest_Hirshfeld_moment_of_an_atom_muB": {"r²SCAN+rVV10": 0.29, "PBEsol": 0.0, "RPBE": 0.0}}, "free_atom": {"moment_muB": {"r²SCAN+rVV10": 1.0, "PBEsol": 1.0, "RPBE": 1.0}}, "notes_on_the_results": {"doubts": ["The search in RPBE ended with a site or path that DFT hadn't converged and that might change a barrier.", "The search in r²SCAN+rVV10 and RPBE stopped at its limit of paths or time, with rival routes untraced, so a barrier may be too high, and the direction that is called the easiest is only the easiest that was found.", "RPBE converged on a lower minimum than the one given, which the search's last paths don't include, so it may have missed a lower site.", "The search met a structure in which the atom has gone beneath the surface, or displaced or reacted with its atoms, and which is 0.12 eV lower in RPBE. So any barriers are those of a metastable adatom, and the barrier to that structure, which wasn't calculated, may be lower.", "In RPBE a path between sites that is lower than the hop leads down into a rearranged structure, on the corrected potential. It wasn't counted as a hop, so the atom may well sink or react before it hops, and no rates are given.", "The clean slab is magnetic in r²SCAN+rVV10 (up to 0.29 μB on an atom), but not in PBEsol and RPBE. That magnetism may be an error of the functional, which its values then carry."]}, "run_times": ["r²SCAN+rVV10 relaxation of a bulk metal in the DFT code (1 atoms): 12 s on 8 vCPUs (AMD EPYC).", "r²SCAN+rVV10 relaxation of a clean slab (68 atoms): 824 s on 16 vCPUs (AMD EPYC).", "search for sites and paths on the learned potential PET-MAD-S v1.6.0 (69 atoms): 2,669 s on 8 vCPUs (AMD EPYC).", "r²SCAN+rVV10 single points that steer the search in the DFT code, 46 runs (69 atoms): 76 to 944 s each on 16 vCPUs (AMD EPYC, AMD EPYC 9755, AMD EPYC 9R45, Intel Xeon, Intel Xeon 6975P-C).", "search for sites and paths on the learned potential PET-MAD-S v1.6.0, corrected to the DFT points so far, 22 runs (69 atoms): 3,679 to 13,810 s each on 16 vCPUs (AMD EPYC, Intel Xeon).", "r²SCAN+rVV10 points that settle a minimum, and its search for lower states, in the DFT code, 6 runs (69 atoms): 860 to 2,215 s each on 16 vCPUs (AMD EPYC, AMD EPYC 9755, Intel Xeon, Intel Xeon 6975P-C).", "r²SCAN+rVV10 points that settle a saddle, and its search for lower states, in the DFT code, 10 runs (69 atoms): 1,105 to 3,467 s each on 16 vCPUs (AMD EPYC, Intel Xeon, Intel Xeon 6975P-C, Intel Xeon Platinum 8488C).", "r²SCAN+rVV10 single points that steer the search in the DFT code, 4 runs (69 atoms): 11 to 20 s each on one H100.", "r²SCAN+rVV10 points that settle a saddle, and its search for lower states, in the DFT code, 2 runs (69 atoms): 65 to 81 s each on one H100.", "r²SCAN+rVV10 single point of a clean slab, with the search for lower states, in the DFT code (68 atoms): 1,442 s on 16 vCPUs (Intel Xeon).", "r²SCAN+rVV10 states of a free atom in the DFT code (1 atoms): 40 s on 8 vCPUs (AMD EPYC).", "r²SCAN+rVV10 single points for the adatom's vibrations in the DFT code, 2 runs (69 atoms): 26 to 27 s each on one H100.", "PBEsol relaxation of a bulk metal in the DFT code (1 atoms): 8 s on 8 vCPUs (AMD EPYC).", "PBEsol relaxation of a clean slab, 2 runs (68 atoms): 41 to 474 s each on 16 vCPUs (Intel Xeon, Intel Xeon 6975P-C).", "PBEsol single point of a clean slab, with the search for lower states, in the DFT code (68 atoms): 352 s on 16 vCPUs (AMD EPYC).", "PBEsol states of a free atom in the DFT code (1 atoms): 11 s on 8 vCPUs (AMD EPYC).", "PBEsol points that settle a minimum, and its search for lower states, in the DFT code, 3 runs (69 atoms): 29 to 32 s each on one H100.", "PBEsol points that settle a saddle, and its search for lower states, in the DFT code, 3 runs (69 atoms): 38 to 42 s each on one H100.", "RPBE relaxation of a bulk metal in the DFT code (1 atoms): 9 s on 8 vCPUs (AMD EPYC).", "RPBE relaxation of a clean slab, 2 runs (68 atoms): 37 to 533 s each on 16 vCPUs (AMD EPYC, Intel Xeon).", "RPBE single point of a clean slab, with the search for lower states, in the DFT code (68 atoms): 428 s on 16 vCPUs (Intel Xeon 6975P-C).", "RPBE states of a free atom in the DFT code (1 atoms): 11 s on 8 vCPUs (AMD EPYC).", "RPBE points that settle a minimum, and its search for lower states, in the DFT code, 21 runs (69 atoms): 32 to 73 s each on one H100.", "RPBE points that settle a saddle, and its search for lower states, in the DFT code, 16 runs (69 atoms): 28 to 67 s each on one H100.", "RPBE single points that steer the search in the DFT code, 30 runs (69 atoms): 10 to 35 s each on one H100."]}